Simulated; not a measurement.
{"formula": "V3Fe4Zn", "space_group": "R-3m", "property": "magnetic ground state among collinear orders", "method": {"name": "r²SCAN", "program": "dft", "known_error": "On metals of V to Ni other than oxides and halides in our tests, it told rightly whether a magnet has a net moment or is an antiferromagnet in 82 of 96, made strong magnets' net moments 14% too large on average, and gave moments to 13 of 22 that have no magnetic order. Its competing phases and elements may have used any of our builds. Put on one zero, their energies agreed within 0.13 meV per atom in nine of ten, but about one magnetic run in fifty ended in another state."}, "notes": ["The moments are spins alone, and a site's is that within a sphere whose radius is about 0.4 of its atom's shortest bond.", "A label such as V1 counts that element's sites, in the structure's order.", "Moments that are too large can reverse the polarisation's sign, as they do in iron.", "r²SCAN puts the magnetic metals Cr, Fe and Co too low in energy beside many of their compounds, so one that has been made can seem unstable, most of all where that element is among its competing phases.", "In our tests r²SCAN made most magnetic metals' net moments too large, a few by over half. A weak moment can be several times too large, and even a large one may not be real."], "caution": "Some of these results are doubtful; see the notes after them.", "values": {"magnetic_order": "ferrimagnetic", "kind_of_order_is_decided_in_this_method": true, "net_moment_μB_per_formula_unit": 4.75, "magnetisation_T": 0.55, "site_moments_μB": {"V1": -1.33, "V2": -1.39, "Fe1": 2.44, "Fe2": 2.58}, "spin_polarisation_at_fermi_level_percent": -18, "list_of_orders": [{"order": "the ground state's order (spins opposed in all of the Fe1–V1 pairs at 2.46 Å, all of the Fe1–V2 pairs at 2.48 Å, all of the Fe2–V1 pairs at 2.52 Å and all of the Fe1–V2 pairs at 2.55 Å)", "energy_meV_per_magnetic_atom": 0}, {"order": "spins opposed in all of the Fe1–V1 pairs at 2.46 Å, all of the Fe1–V2 pairs at 2.48 Å, all of the Fe2–V1 pairs at 2.52 Å and none of the Fe1–V2 pairs at 2.55 Å", "energy_meV_per_magnetic_atom": 37}, {"order": "spins opposed in half of the Fe1–V1 pairs at 2.46 Å, all of the Fe1–V2 pairs at 2.48 Å, all of the Fe2–V1 pairs at 2.52 Å and none of the Fe1–V2 pairs at 2.55 Å (1.2 μB on only 2/3 of the V)", "energy_meV_per_magnetic_atom": 81}]}, "structure": {"cell": {"a": 4.138, "c": 20.405}, "sites": [["V", "3a", 0, 0, 0], ["V", "6c", 0, 0, 0.2459], ["Fe", "6c", 0, 0, 0.1208], ["Fe", "6c", 0, 0, 0.3728], ["Zn", "3b", 0, 0, 0.5]], "relaxed_in": "r²SCAN", "starting_structure": "a calculated one from the Alexandria database"}, "ground_state": {"method": "r²SCAN", "program": "dft", "energy_above_hull_meV_per_atom": 85}, "notes_on_the_results": {"notes": ["By their coarse meshes of k-points, the list's energies can be several meV off.", "The polarisation is averaged over about 0.1 eV, and is negative since it favours the minority spin.", "Spins are opposed in all of the Fe1–V1 pairs at 2.46 Å and in all of the Fe1–V2 pairs at 2.48 Å.", "This is the lowest state found from 52 collinear starts. The list's distances and energies, per V or Fe atom, are from rougher runs with fewer k-points, on the structure relaxed from parallel spins. Some spins of a parallel start turned over by themselves, so there is no relaxed parallel state to compare with. The list leaves out further states, from +86 up."]}}